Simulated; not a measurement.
{"formula": "Ti2VB2", "space_group": "P4/mbm", "property": "relaxed structure and formation energy", "method": {"name": "r²SCAN", "program": "dft", "known_error": "On magnetic metals in our tests, it missed measured formation enthalpies by 0.08 eV per atom and volumes by 2% on average. Its competing phases and elements may have used any of our builds. Put on one zero, their energies agreed within 0.13 meV per atom in nine of ten, but about one magnetic run in fifty ended in another state."}, "notes": ["A learned potential took the relaxation's first steps, and DFT finished it. No distortion of lower symmetry was looked for, except any that an order of spins or orbitals brings, so the crystal may be unstable against one.", "The hull is built from a list of measured and predicted phases of these elements, in the same method. Most of those were relaxed by a learned potential and then loosely by DFT, which in a few left the potential's cell as it was.", "In our tests the cohesive energies of 22 transition metals missed by 0.4 eV per atom on average, and a compound carries its elements' errors in proportion.", "The states at the Fermi level are averaged over about 0.1 eV.", "The formation energy is relative to ω-Ti (lower in r²SCAN than its usual form), bcc V and α-rhombohedral B.", "Our list of phases has no other structure of this formula, so none was compared.", "r²SCAN can give a metal moments that are too large, or that the real one lacks, and can choose the wrong order."], "structure": {"cell": {"a": 5.939, "c": 3.192}, "sites": [["Ti", "4g", 0.1799, 0.6799, 0], ["V", "2b", 0, 0, 0.5], ["B", "4h", 0.3936, 0.8936, 0.5]], "relaxed_in": "r²SCAN", "before_relaxation": {"source": "a calculated one from the Alexandria database", "space_group": "P4/mbm", "cell": {"a": 5.936, "c": 3.164}, "sites": [["Ti", "4g", 0.1822, 0.6822, 0], ["V", "2b", 0, 0, 0.5], ["B", "4h", 0.3931, 0.8931, 0.5]]}}, "values": {"formation_energy_eV_per_atom": -0.713, "energy_above_hull_meV_per_atom": 28, "cohesive_energy_eV_per_atom": 6.0, "band_gap_eV": 0.0, "states_at_fermi_level_per_eV_per_atom": 0.52, "unenhanced_sommerfeld_coefficient_mJ_per_K2_per_mol_of_atoms": 1.22, "density_g_per_cm3": 4.96, "volume_Å3_per_atom": 11.26, "magnetic_order": "antiferromagnetic", "kind_of_order_is_decided_in_this_method": true, "net_moment_μB_per_formula_unit": 0.0, "dimensions_of_bonding": 3, "is_polar": false, "nearest_neighbours_Å": {"B–B": 1.79, "Ti–B": 2.37, "V–B": 2.42}, "neighbours": {"Ti": "6 B (4 at 2.37 and 2 at 2.40 Å), 4 V at 2.70 Å and 7 Ti (1 at 3.02, 4 at 3.08 and 2 at 3.19 Å)", "V": "4 B at 2.42 Å, 8 Ti at 2.70 Å and 2 V at 3.19 Å", "B": "1 B at 1.79 Å, 6 Ti (4 at 2.37 and 2 at 2.40 Å) and 2 V at 2.42 Å"}, "lowest_mixture_of_other_formulas": [{"formula": "TiB", "space_group": "Pnma", "share_of_atoms": 0.533, "formation_energy_eV_per_atom": -0.893, "structure_is_from": "the Materials Project"}, {"formula": "V3B2", "space_group": "P4/mbm", "share_of_atoms": 0.333, "formation_energy_eV_per_atom": -0.796, "structure_is_from": "the Materials Project"}, {"formula": "Ti", "share_of_atoms": 0.133}], "energy_above_that_mixture_meV_per_atom": 28}, "run_times": {"relaxation_and_ground_state": ["The learned potential PET-OMat, first guess at the structure, which DFT may not use (10 atoms): 9 s on 4 vCPUs (AMD EPYC).", "r²SCAN single point, 10 runs: from 6 s (10 atoms, 300 k-points, light settings) to 21 s (10 atoms, 784 k-points, spin-polarised) on 4 vCPUs (AMD EPYC), summing to 2.0 min.", "r²SCAN single point, 6 runs (spin-polarised): from 8 s (20 atoms, 144 k-points, light settings) to 20 s (20 atoms, 392 k-points) on 16 vCPUs (AMD EPYC), summing to 88 s.", "r²SCAN relaxation, 2 runs (spin-polarised): 7 s (10 atoms, 350 k-points, 6 steps) and 19 s (20 atoms, 192 k-points, 5 steps) on 16 vCPUs (AMD EPYC).", "r²SCAN single point with band energies (20 atoms, 392 k-points, bands at 113 k-points, spin-polarised): 27 s on 16 vCPUs (AMD EPYC).", "Together these used 46 vCPU-minutes."]}}